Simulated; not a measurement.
{"formula": "CsSmGeSe4", "space_group": "P2_12_12_1", "property": "relaxed structure and ground state", "method": {"name": "HSEsol", "program": "our DFT code", "in_general": "The crystal is relaxed with density functional theory in our DFT code, a plane-wave PAW code, using HSEsol, a hybrid of PBEsol with a quarter of exact exchange at short range, with spin. DFT starts from a learned potential's guess (PET-MAD or PET-OMat) where that lies near the starting structure, and from the starting structure too where the guess goes far. A few collinear magnetic orders are tried wherever a moment survives, and the relaxation keeps the starting symmetry unless such an order lowers it. All this is at 0 K, for perfectly ordered crystals, without zero-point energy, spin–orbit coupling, a Hubbard U or long-range dispersion forces. Here r²SCAN relaxes each crystal first and searches its magnetic orders. HSEsol then relaxes it again on a coarser k-mesh, and its energy is corrected to the usual mesh by the change that r²SCAN shows between the two. In HSE06, where we tested it, that leaves an error of about 2 meV per atom in an insulator, and up to 20 in a metal. Where both functionals give a crystal no moments and a gap of over 0.15 eV, and r²SCAN shows that the coarser mesh displaces its structure, that is corrected in the same way.", "caveats": ["Sm's empty 4f level may really lie below the conduction band, and narrow the gap.", "Holding 4f in the core can leave false steps in formation energy against La and Lu, which keep it in the valence. We haven't measured them in HSEsol. A frozen 4f shell overstates the lanthanides' contraction. In our r²SCAN tests against measured cells, insulators' volumes were typically 2% too large with Pr or Nd and 1 to 2% too small with Dy to Tm, against 0.5% too large with Y, La or Lu.", "HSEsol keeps HSE06's screening length, which HSE06's authors chose partly by its agreement with 13 solids' measured band gaps, and this crystal may have been among them.", "Our PAW files hold the 4f electrons of Sm in the core, as those of a trivalent ion, so its 4f moments and levels are left out unless a method treats that shell by name."]}, "notes": ["Sm is calculated as trivalent, with its 4f electrons held in the core, so their moment and levels are left out. Its PAW file is pslibrary's, regenerated by Quantum ESPRESSO 7.5's atomic code with an added f projector that was set by agreement with VASP."], "structure": {"cell": {"a": 6.735, "b": 7.031, "c": 18.292}, "sites": [["Cs", "4a", -0.0209, 0.0067, 0.0309], ["Sm", "4a", 0.2073, 0.5174, 0.7267], ["Ge", "4a", 0.2103, 0.0176, 0.3336], ["Se", "4a", 0.0554, 0.742, 0.8554], ["Se", "4a", 0.0623, 0.5147, 0.0896], ["Se", "4a", 0.096, 0.2569, 0.8476], ["Se", "4a", 0.1009, 0.0858, 0.2154]], "relaxed_in": "HSEsol", "starting_structure": "a measured one from the Crystallography Open Database", "before_relaxation": {"space_group": "P2_12_12_1", "cell": {"a": 6.707, "b": 7.067, "c": 18.334}, "sites": [["Cs", "4a", 0.007, 0.0073, 0.0307], ["Sm", "4a", 0.2068, 0.5184, 0.7265], ["Ge", "4a", 0.2108, 0.0177, 0.3356], ["Se", "4a", 0.0556, 0.7395, 0.8564], ["Se", "4a", 0.0641, 0.5145, 0.0879], ["Se", "4a", 0.0958, 0.2576, 0.8492], ["Se", "4a", 0.1034, 0.0794, 0.2161]]}}, "values": {"volume_Å3_per_atom": 30.93, "density_g_per_cm3": 5.15, "formation_energy_eV_per_atom": -1.338, "band_gap_eV": 2.56, "least_direct_gap_eV": 2.58, "magnetic_order_without_4f_moments": "none"}, "measured": ["Measured at 298 K: a = 6.707 Å, b = 7.067 Å and c = 18.334 Å (Martin and Dorhout, Inorganic Chemistry, 2003; COD 4310304). The relaxed volume is 0.3% smaller. In the measured cell, the relaxed fractional coordinates put every atom within 0.19 Å of its measured place. One Cs atom's nearest Ge in the measured crystal lies at 4.05 Å, and in the relaxed one those two lie 4.17 Å apart. Either the calculation or the measurement may be at fault, since published coordinates are often much less sure than the cell."], "notes_on_the_results": {"notes": ["Relaxed CsSmGeSe₄: space group P2_12_12_1, 28 atoms in the primitive cell, 30.93 Å³ per atom, 5.15 g/cm³", "Neighbours: Cs has 9 Se (8 at 3.52 to 3.94 and 1 at 4.51 Å) and 3 Ge (1 at 4.17, 1 at 4.43 and 1 at 4.55 Å) [1 more Se at 4.74 Å]. Sm has 7 Se at 2.94 to 3.08 Å. Ge has 4 Se at 2.31 to 2.35 Å [GeSe₄ tetrahedron, angles 102 to 116°]. Se1 and Se3 have 1 Ge at 2.34 to 2.35 Å, 2 Sm at 2.97 to 3.02 Å and 2 Cs at 3.75 to 3.94 Å. Se2 has 1 Ge at 2.31 Å, 1 Sm at 2.96 Å and 4 Cs (3 at 3.57 to 3.77 and 1 at 4.51 Å). Se4 has 1 Ge at 2.33 Å, 2 Sm at 2.94 and 3.08 Å and 1 Cs at 3.52 Å. The shortest Sm–Ge distance is 3.53 Å.", "DFT ends in this structure both from the starting structure and from a learned potential's guess. Those two relaxations were in r²SCAN, from whose result HSEsol went on.", "Formation energy: −1.338 eV per atom, from bcc Cs (space group Im-3m), rhombohedral Sm (space group R-3m), Ge (space group Fd-3m) and trigonal Se (space group P3_121).", "Holding 4f in the core can leave false steps in formation energy against La and Lu, which keep it in the valence. We haven't measured them in HSEsol. A frozen 4f shell overstates the lanthanides' contraction. In our r²SCAN tests against measured cells, insulators' volumes were typically 2% too large with Pr or Nd and 1 to 2% too small with Dy to Tm, against 0.5% too large with Y, La or Lu. Sm's empty 4f level may really lie below the conduction band, and narrow the gap.", "Magnetism: no moments. Sm's 4f moment is left out, since its 4f electrons are held in the core.", "r²SCAN had relaxed the crystal to 32.16 Å³ per atom.", "Band gap (HSEsol): 2.56 eV, indirect, from Γ to the zone-boundary point k = (0.5, 0, 0). The least direct gap is 2.58 eV, at Γ. On this structure r²SCAN's gap is 2.13 eV, and direct. Here k is in the reciprocal axes of the conventional cell."]}, "run_times": {"this_calculation": ["The learned potential PET-OMat, first guess at the structure, which DFT may not use (28 atoms): 8 s on 4 vCPUs (AMD EPYC).", "Our DFT code, r²SCAN single point, 3 runs (28 atoms): from 31 s (9 k-points) to 80 s (12 k-points, spin-polarised) on 4 vCPUs, summing to 3.1 min.", "Our DFT code, r²SCAN single point, 2 runs (28 atoms, 50 k-points): 26 to 45 s each on 16 vCPUs.", "Our DFT code, r²SCAN relaxation, 2 runs (28 atoms): 14 s (8 k-points, 5 steps) and 51 s (12 k-points, 7 steps) on 16 vCPUs.", "Our DFT code, HSEsol relaxation (28 atoms, 9 k-points, 8 steps): 10 min on 32 vCPUs (AMD EPYC).", "Our DFT code, r²SCAN single point with band energies, 3 runs (28 atoms, 12 k-points): from 23 s (bands at 10 k-points) to 95 s (bands at 33 k-points) on 16 vCPUs (Intel Xeon), summing to 2.6 min.", "Our DFT code, r²SCAN single point with band energies (28 atoms, 12 k-points, bands at 6 k-points): 57 s on 4 vCPUs (Intel Xeon).", "Our DFT code, HSEsol single point with band energies (28 atoms, 12 k-points, bands at 2 k-points): 6.1 min on 32 vCPUs (AMD EPYC).", "Together these used 10 vCPU-hours."]}}